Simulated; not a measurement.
{"formula": "WAl12", "space_group": "Im-3", "property": "lattice thermal conductivity", "of": {"temperature_K": 600}, "method": {"name": "the phonons' Boltzmann equation with three-phonon, four-phonon and isotope scattering but none by electrons, and wave-like tunnelling between branches, on forces from r²SCAN", "program": "The DFT code, phono3py 4.13 and FourPhonon 1.3, with our own scripts for the force constants", "known_error": "In our test on six metals, against the lattice's part in published calculations that have the electrons' scattering, three came within 15% and three were about 2 to 4 times too high, and four carbides and nitrides that we checked for their high values were 4 to 9 times too high."}, "notes": ["The conductivity is a mean over directions, for the perfect lattice as it is at 0 K, whether or not that survives to this temperature.", "The force constants were fitted to the forces in 60 randomly displaced supercells, without the long-range forces of Born charges, which need a gap.", "In r²SCAN the crystal has no gap, or one of under 0.1 eV. Heat that electrons carry, which is most of a good metal's, is left out, and so is their scattering of phonons. In our test, InAs, InSb and black phosphorus, whose calculated gaps are under 0.1 eV, came within 13% of their measured conductivities. Cu, TiC and θ-TaN came within 15% of the lattice's part in published calculations that have that scattering, but W was 4 times as high. Al was about 2 to 3.5 times as high as published even without it.", "The strongest bonds set the cubic forces' share, which says little of a loosely held atom.", "The carriers' medians are weighted by the heat that each mode carries, and that of the free path needn't be the product of the other two. These medians follow whichever modes still carry the heat, so more scattering can raise them.", "Branches are counted from the lowest at each wavevector.", "The phonons' mesh has 729 wavevectors, and a listed mode's share of the heat is that of all its equivalent wavevectors together. The modes nearest Γ also stand for the longer waves that the mesh misses, so their shares, and those of the lowest frequencies, depend on the mesh.", "Tunnelling between branches is in the conductivity, and is left out of the shares of the heat and of the medians. Tunnelling isn't calculated again for any figure in grains, with one isotope or without four-phonon scattering.", "The grains' walls are taken to scatter every phonon.", "The heat capacity and the diffusivity too are the vibrations' alone.", "The supercells' electrons are smeared by 0.2 eV, which weakens any anomaly that comes from the Fermi surface.", "Wavevectors q are in the reciprocal axes of the conventional cell.", "The values leave out spin–orbit coupling."], "structure": {"cell": {"a": 7.539}, "sites": [["W", "2a", 0, 0, 0], ["Al", "24g", 0, 0.1869, 0.3075]], "relaxed_in": "r²SCAN", "starting_structure": "a calculated one from the Materials Project"}, "values": {"conductivity_W_per_m_K": 2.7, "isotopically_pure_conductivity_W_per_m_K": 2.7, "conductivity_in_100_nm_grains_W_per_m_K": 2.3, "lattice_thermal_diffusivity_mm2_per_s": 1.1, "isochoric_heat_capacity_MJ_per_m3_K": 2.44, "heat_carriers": {"median_free_path_nm": 10, "median_speed_km_per_s": 3.5, "median_lifetime_ps": 2.7, "percent_of_heat_capacity_that_carries_half_the_heat": 0.96}, "frequency_below_which_heat_is_carried_cm-1": {"50%": 78, "90%": 246}, "percent_of_heat_by_frequency_cm-1": {"0 to 50": 33, "50 to 100": 31, "100 to 150": 12, "150 to 200": 5, "200 to 250": 10, "250 to 300": 7, "over 300": 2}, "percent_of_heat_by_branch": {"1": 19, "2": 26, "3": 29, "4": 1, "5": 1, "6": 1, "7 to 39": 24}, "modes_that_carry_the_most_heat": [{"branch": 3, "at": "q = (1/9, 1/9, 0)", "equivalent_wavevectors": 12, "frequency_cm-1": 46, "speed_km_per_s": 6.5, "lifetime_ps": 9.9, "percent_of_heat": 10.7}, {"branch": 2, "at": "q = (1/9, 1/9, 0)", "equivalent_wavevectors": 12, "frequency_cm-1": 29, "speed_km_per_s": 4.0, "lifetime_ps": 18, "percent_of_heat": 7.7}, {"branch": 3, "at": "q = (2/9, 1/9, 1/9)", "equivalent_wavevectors": 24, "frequency_cm-1": 78, "speed_km_per_s": 5.9, "lifetime_ps": 4.1, "percent_of_heat": 5.5}, {"branch": 1, "at": "q = (1/9, 1/9, 0)", "equivalent_wavevectors": 12, "frequency_cm-1": 27, "speed_km_per_s": 3.8, "lifetime_ps": 14, "percent_of_heat": 5.1}, {"branch": 2, "at": "q = (2/9, 1/9, 1/9)", "equivalent_wavevectors": 24, "frequency_cm-1": 48, "speed_km_per_s": 3.7, "lifetime_ps": 6.0, "percent_of_heat": 3.1}, {"branch": 1, "at": "q = (2/9, 1/9, 1/9)", "equivalent_wavevectors": 24, "frequency_cm-1": 47, "speed_km_per_s": 3.5, "lifetime_ps": 5.5, "percent_of_heat": 2.7}, {"branch": 3, "at": "q = (2/9, 2/9, 0)", "equivalent_wavevectors": 12, "frequency_cm-1": 88, "speed_km_per_s": 5.6, "lifetime_ps": 3.7, "percent_of_heat": 2.0}, {"branch": 3, "at": "q = (2/9, 0, 0)", "equivalent_wavevectors": 6, "frequency_cm-1": 63, "speed_km_per_s": 6.0, "lifetime_ps": 4.4, "percent_of_heat": 1.7}], "heat_capacity_weighted_anharmonic_linewidth_percent_of_frequency": 3.2, "cubic_forces_at_classical_thermal_displacements_percent_of_harmonic": 25, "four_phonon_percent_of_heat_carrying_phonons_scattering": 10, "tunnelling_percent_of_conductivity": 18}, "ground_state": {"method": "r²SCAN", "program": "dft", "energy_above_hull_meV_per_atom": 17, "magnetic_order": "none"}, "notes_on_the_results": {"notes": ["The conductivity would be 11% higher without four-phonon scattering, and unchanged in the relaxation-time approximation.", "Our own correction for the longest sound waves, which phono3py's mesh samples poorly, gives 11% of the conductivity.", "A separate calculation of its harmonic spectrum, by frozen waves, found no imaginary mode at its own wavevectors."]}, "run_times": {"this_property": ["Drawing of randomly displaced supercells: 1 s on 4 vCPUs (AMD EPYC).", "r²SCAN single point, 64 runs: from 8 s (39 atoms, 36 k-points) to 48 s (65 atoms, 72 k-points) on 16 vCPUs, summing to 22 min.", "phono3py and FourPhonon, phonon Boltzmann transport with three-phonon scattering and randomly sampled four-phonon processes, after a fit of force constants to given forces (13 atoms, 729 three-phonon q-points): 2.0 min on 16 vCPUs (AMD EPYC).", "Together these used 6.3 vCPU-hours."]}}